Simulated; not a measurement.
{"formula": "Sr2PtCu2", "space_group": "Immm", "property": "plasma frequency and Fermi velocity", "method": {"name": "r²SCAN", "program": "The DFT code and BoltzTraP2 26.3.1", "known_error": "In our tests on 28 metals, its plasma frequencies missed the measured ones by 13% in the median and were mostly too high, most of all in the magnets Fe and FeSn, at 1.7 and 2.6 times the measured."}, "notes": ["BoltzTraP2 interpolated the bands from 795 irreducible k-points. The sums over the Fermi surface are at 300 K, without spin–orbit coupling. The plasma frequency is Drude's, unscreened. All electrons are taken to have one mean free path λ, which isn't calculated. Correlations that make electrons heavier are left out."], "structure": {"cell": {"a": 4.685, "b": 5.081, "c": 9.416}, "sites": [["Sr", "4i", 0, 0, 0.3116], ["Pt", "2b", 0, 0.5, 0.5], ["Cu", "4g", 0, 0.244, 0]], "relaxed_in": "r²SCAN", "starting_structure": "a calculated one from the Alexandria database"}, "values": {"plasma_frequency_eV": 4.19, "rms_fermi_velocity_1e5_m_per_s": 5.62, "resistivity_times_mean_free_path_1e-16_ohm_m2": 16.8, "lowest_plasma_frequency_eV": 2.98, "highest_plasma_frequency_eV": 5.01, "resistivity_times_mean_free_path_along_best_axis_1e-16_ohm_m2": 12.3, "resistivity_times_mean_free_path_along_worst_axis_1e-16_ohm_m2": 29.1}, "ground_state": {"method": "r²SCAN", "program": "dft", "energy_above_hull_meV_per_atom": 66, "magnetic_order": "none"}, "notes_on_the_results": {"notes": ["The plasma frequency is 5.01 eV along a, 4.33 along b and 2.98 along c, with a root mean square of 4.19. On their own k-mesh, these sums have 0.48 states per eV and atom at the Fermi level.", "The resistivity times λ is 12.3 × 10⁻¹⁶ Ω m² along a, 15.8 along b and 29.1 along c, with a harmonic mean of 16.8."]}, "run_times": {"this_property": ["r²SCAN single point with band energies, 4 runs (5 atoms, 432 k-points): from 9 s (bands at 129 k-points) to 14 s (bands at 320 k-points) on 4 vCPUs (AMD EPYC), summing to 50 s.", "r²SCAN single point with band energies (5 atoms, 432 k-points, bands at 795 k-points): 9 s on 16 vCPUs (AMD EPYC).", "BoltzTraP2, band interpolation and Boltzmann transport, 3 runs (5 atoms, 5 bands): from 6 s (129 irreducible k-points) to 7 s (795 irreducible k-points) on 4 vCPUs (Intel Xeon), summing to 19 s.", "Together these used 7.0 vCPU-minutes."]}}